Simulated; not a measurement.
{"series": "GaN with n Y on cation sites, in a cell of 48 formula units, as a film at +3% strain", "what_changes": "the number n", "about": "These values are gathered from the members' own records, and the series may have further members that aren't given here. A pair of members is compared in the methods that have both. The methods disagree on it if two put it in opposite orders, each by more than any stated margin, and it's otherwise too close to tell if one is within that margin. Signs are counted likewise. A percentage is null where the mean size is within the margin. Agreement between methods doesn't show that they're right.", "quantities": [{"quantity": "the wurtzite phase's gap, in eV", "methods_and_checks": ["DFT, from structures that the learned potential PET-MAD proposed. Each semilocal functional has its own relaxations, and any other method is a single point on those of r²SCAN+rVV10. A film is a bulk cell, strained from its own composition's stress-free wurtzite phase. The gap counts a defect's level. The nearest checks against measurements follow. The HSE06 gap, against AlScN, AlBN, AlYN and ZnMgO films: 12% off on 13 values (mark 10%); the changes are 39% off; 7 of 8 go the right way. This missed our marks."], "members": [{"member": "n = 0 (Ga48N48)", "r²SCAN+rVV10": 1.98, "r²SCAN": 1.97, "PBEsol": 1.52, "LDA": 1.76, "HSE06": 2.85, "G₀W₀@r²SCAN": 3.12}, {"member": "n = 4 (Ga44Y4N48)", "r²SCAN+rVV10": 1.91, "r²SCAN": 1.91, "PBEsol": 1.48, "LDA": 1.7, "HSE06": 2.76}, {"member": "n = 8 (Ga40Y8N48)", "r²SCAN+rVV10": 1.89, "r²SCAN": 1.89, "PBEsol": 1.47, "LDA": 1.66, "HSE06": 2.7}, {"member": "n = 16 (Ga32Y16N48)", "r²SCAN+rVV10": 1.89, "r²SCAN": 1.91, "PBEsol": 1.5, "LDA": 1.65, "HSE06": 2.66}], "agreement": {"margin": 0.03, "all methods": {"on_each_member's_sign": {"agree": 4, "disagree": 0}, "on_each_pair's_order": {"agree": 2, "disagree": 0, "too_close_to_tell": 4}}, "r²SCAN against r²SCAN+rVV10": {"on_each_member's_sign": {"agree": 4, "disagree": 0}, "on_each_pair's_order": {"agree": 3, "disagree": 0, "too_close_to_tell": 3}, "mean_difference": 0.0025, "mean_absolute_difference_as_percent_of_the_mean_size": 0.4, "mean_absolute_difference_in_changes_between_members_as_percent_of_their_mean_size": 31.0}, "PBEsol against r²SCAN+rVV10": {"on_each_member's_sign": {"agree": 4, "disagree": 0}, "on_each_pair's_order": {"agree": 2, "disagree": 0, "too_close_to_tell": 4}, "mean_difference": -0.425, "mean_absolute_difference_as_percent_of_the_mean_size": 22.2, "mean_absolute_difference_in_changes_between_members_as_percent_of_their_mean_size": 75.9}, "LDA against r²SCAN+rVV10": {"on_each_member's_sign": {"agree": 4, "disagree": 0}, "on_each_pair's_order": {"agree": 3, "disagree": 0, "too_close_to_tell": 3}, "mean_difference": -0.225, "mean_absolute_difference_as_percent_of_the_mean_size": 11.7, "mean_absolute_difference_in_changes_between_members_as_percent_of_their_mean_size": 34.5}, "HSE06 against r²SCAN+rVV10": {"on_each_member's_sign": {"agree": 4, "disagree": 0}, "on_each_pair's_order": {"agree": 3, "disagree": 0, "too_close_to_tell": 3}, "mean_difference": 0.825, "mean_absolute_difference_as_percent_of_the_mean_size": 43.0, "mean_absolute_difference_in_changes_between_members_as_percent_of_their_mean_size": 117.2}}}, {"quantity": "the barrier to uniform reversal by the layered hexagonal structure, in meV per formula unit", "methods_and_checks": ["DFT, from structures that the learned potential PET-MAD proposed. Each semilocal functional has its own relaxations, and any other method is a single point on those of r²SCAN+rVV10. A film is a bulk cell, strained from its own composition's stress-free wurtzite phase. A barrier is its top over the starting state, so it leaves out the larger climb from any lower structure on the way. Barriers have no measured values. The nearest checks against measurements follow, for r²SCAN+rVV10. The steepest slope of a uniform reversal's energy against its polarisation, in stress-free cells, against alloy films' coercive fields: 4.0 times as large on 9 values (mark 50%). This missed our marks. In clamped AlScN it's 6 times. Films switch by nuclei and moving walls. That slope's relative changes, against those of coercive fields: the changes are 39% off; 12 of 14 go the right way. This met our marks."], "members": [{"member": "n = 0 (Ga48N48)", "r²SCAN+rVV10": 440.9, "r²SCAN": 444.0, "PBEsol": 421.0, "LDA": 438.9, "HSE06": 448.9, "RPA@r²SCAN": 447.3}, {"member": "n = 4 (Ga44Y4N48)", "r²SCAN+rVV10": 373.6, "r²SCAN": 376.9, "PBEsol": 352.0, "LDA": 366.9, "HSE06": 381.6}, {"member": "n = 8 (Ga40Y8N48)", "r²SCAN+rVV10": 321.4, "r²SCAN": 325.0, "PBEsol": 297.6, "LDA": 310.3, "HSE06": 328.5}, {"member": "n = 16 (Ga32Y16N48)", "r²SCAN+rVV10": 220.6, "r²SCAN": 224.9, "PBEsol": 199.1, "LDA": 207.2, "HSE06": 225.8}], "agreement": {"margin": 2.0, "all methods": {"on_each_member's_sign": {"agree": 4, "disagree": 0}, "on_each_pair's_order": {"agree": 6, "disagree": 0}}, "r²SCAN against r²SCAN+rVV10": {"on_each_member's_sign": {"agree": 4, "disagree": 0}, "on_each_pair's_order": {"agree": 6, "disagree": 0}, "mean_difference": 3.58, "mean_absolute_difference_as_percent_of_the_mean_size": 1.1, "mean_absolute_difference_in_changes_between_members_as_percent_of_their_mean_size": 0.5}, "PBEsol against r²SCAN+rVV10": {"on_each_member's_sign": {"agree": 4, "disagree": 0}, "on_each_pair's_order": {"agree": 6, "disagree": 0}, "mean_difference": -21.7, "mean_absolute_difference_as_percent_of_the_mean_size": 6.4, "mean_absolute_difference_in_changes_between_members_as_percent_of_their_mean_size": 1.7}, "LDA against r²SCAN+rVV10": {"on_each_member's_sign": {"agree": 4, "disagree": 0}, "on_each_pair's_order": {"agree": 6, "disagree": 0}, "mean_difference": -8.3, "mean_absolute_difference_as_percent_of_the_mean_size": 2.4, "mean_absolute_difference_in_changes_between_members_as_percent_of_their_mean_size": 5.4}, "HSE06 against r²SCAN+rVV10": {"on_each_member's_sign": {"agree": 4, "disagree": 0}, "on_each_pair's_order": {"agree": 6, "disagree": 0}, "mean_difference": 7.08, "mean_absolute_difference_as_percent_of_the_mean_size": 2.1, "mean_absolute_difference_in_changes_between_members_as_percent_of_their_mean_size": 1.3}}}, {"quantity": "the barrier on the lowest free path found, in meV per formula unit", "methods_and_checks": ["DFT, from structures that the learned potential PET-MAD proposed. Each semilocal functional has its own relaxations, and any other method is a single point on those of r²SCAN+rVV10. A film is a bulk cell, strained from its own composition's stress-free wurtzite phase. A barrier is its top over the starting state, so it leaves out the larger climb from any lower structure on the way. On a free path the rows of atoms needn't reverse in step, so its barrier depends on the cell's size. The main method is r²SCAN+rVV10. The other methods have only the saddle that is highest in the main one. Barriers have no measured values. The nearest checks against measurements follow, for r²SCAN+rVV10. The steepest slope of a uniform reversal's energy against its polarisation, in stress-free cells, against alloy films' coercive fields: 4.0 times as large on 9 values (mark 50%). This missed our marks. In clamped AlScN it's 6 times. Films switch by nuclei and moving walls. That slope's relative changes, against those of coercive fields: the changes are 39% off; 12 of 14 go the right way. This met our marks."], "members": [{"member": "n = 0 (Ga48N48)", "r²SCAN+rVV10": 108.0, "r²SCAN": 103.0, "PBEsol": 101.2, "LDA": 107.8, "HSE06": 101.6}, {"member": "n = 4 (Ga44Y4N48)", "r²SCAN+rVV10": 87.0, "r²SCAN": 82.8, "PBEsol": 81.8, "LDA": 86.9, "HSE06": 81.6}, {"member": "n = 8 (Ga40Y8N48)", "r²SCAN+rVV10": 76.3, "r²SCAN": 72.5, "PBEsol": 72.3, "LDA": 76.7, "HSE06": 71.5}, {"member": "n = 16 (Ga32Y16N48)", "r²SCAN+rVV10": 48.6, "r²SCAN": 45.5, "PBEsol": 46.1, "LDA": 49.1, "HSE06": 44.1}], "agreement": {"margin": 2.0, "all methods": {"on_each_member's_sign": {"agree": 4, "disagree": 0}, "on_each_pair's_order": {"agree": 6, "disagree": 0}}, "r²SCAN against r²SCAN+rVV10": {"on_each_member's_sign": {"agree": 4, "disagree": 0}, "on_each_pair's_order": {"agree": 6, "disagree": 0}, "mean_difference": -4.03, "mean_absolute_difference_as_percent_of_the_mean_size": 5.0, "mean_absolute_difference_in_changes_between_members_as_percent_of_their_mean_size": 3.2}, "PBEsol against r²SCAN+rVV10": {"on_each_member's_sign": {"agree": 4, "disagree": 0}, "on_each_pair's_order": {"agree": 6, "disagree": 0}, "mean_difference": -4.62, "mean_absolute_difference_as_percent_of_the_mean_size": 5.8, "mean_absolute_difference_in_changes_between_members_as_percent_of_their_mean_size": 7.5}, "LDA against r²SCAN+rVV10": {"on_each_member's_sign": {"agree": 4, "disagree": 0}, "on_each_pair's_order": {"agree": 6, "disagree": 0}, "mean_difference": 0.15, "mean_absolute_difference_as_percent_of_the_mean_size": 0.4, "mean_absolute_difference_in_changes_between_members_as_percent_of_their_mean_size": 1.4}, "HSE06 against r²SCAN+rVV10": {"on_each_member's_sign": {"agree": 4, "disagree": 0}, "on_each_pair's_order": {"agree": 6, "disagree": 0}, "mean_difference": -5.28, "mean_absolute_difference_as_percent_of_the_mean_size": 6.6, "mean_absolute_difference_in_changes_between_members_as_percent_of_their_mean_size": 3.3}}}, {"quantity": "the polarisation that reverses by the layered hexagonal structure, in μC/cm²", "methods_and_checks": ["DFT, from structures that the learned potential PET-MAD proposed. Each semilocal functional has its own relaxations, and any other method is a single point on those of r²SCAN+rVV10. A film is a bulk cell, strained from its own composition's stress-free wurtzite phase. The nearest checks against measurements follow, for r²SCAN+rVV10. The polarisation, against the remanent one of AlScN, AlBN, AlYN, AlGdN, GaScN and ZnMgO films: 7% off on 15 values (mark 10%); the changes are 37% off; 6 of 6 go the right way. This met our marks."], "members": [{"member": "n = 0 (Ga48N48)", "r²SCAN+rVV10": 123.4, "r²SCAN": 122.9, "PBEsol": 123.0, "LDA": 125.5}, {"member": "n = 4 (Ga44Y4N48)", "r²SCAN+rVV10": 115.2, "r²SCAN": 115.0, "PBEsol": 115.0, "LDA": 117.0}, {"member": "n = 8 (Ga40Y8N48)", "r²SCAN+rVV10": 107.2, "r²SCAN": 107.2, "PBEsol": 107.0, "LDA": 108.6}, {"member": "n = 16 (Ga32Y16N48)", "r²SCAN+rVV10": 90.4, "r²SCAN": 90.9, "PBEsol": 90.0, "LDA": 91.2}], "agreement": {"margin": 0.3, "all methods": {"on_each_member's_sign": {"agree": 4, "disagree": 0}, "on_each_pair's_order": {"agree": 6, "disagree": 0}}, "r²SCAN against r²SCAN+rVV10": {"on_each_member's_sign": {"agree": 4, "disagree": 0}, "on_each_pair's_order": {"agree": 6, "disagree": 0}, "mean_difference": -0.05, "mean_absolute_difference_as_percent_of_the_mean_size": 0.3, "mean_absolute_difference_in_changes_between_members_as_percent_of_their_mean_size": 3.0}, "PBEsol against r²SCAN+rVV10": {"on_each_member's_sign": {"agree": 4, "disagree": 0}, "on_each_pair's_order": {"agree": 6, "disagree": 0}, "mean_difference": -0.3, "mean_absolute_difference_as_percent_of_the_mean_size": 0.3, "mean_absolute_difference_in_changes_between_members_as_percent_of_their_mean_size": 0.7}, "LDA against r²SCAN+rVV10": {"on_each_member's_sign": {"agree": 4, "disagree": 0}, "on_each_pair's_order": {"agree": 6, "disagree": 0}, "mean_difference": 1.52, "mean_absolute_difference_as_percent_of_the_mean_size": 1.4, "mean_absolute_difference_in_changes_between_members_as_percent_of_their_mean_size": 4.0}}}]}